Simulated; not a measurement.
{"formula": "NdBi2O4I", "space_group": "P4/mmm", "property": "point defect", "of": {"defect": "I vacancy"}, "method": {"name": "HSE06 supercell at one k-point, with the atoms held where r²SCAN left them after a search in PBEsol, and corrected for its size", "program": "VASP 6.6.1, with our DFT code for the band gap and the permittivities, and pydefect 0.10.1 for the correction", "known_error": "Seven anion vacancies' levels were 0.5 eV from measured ones on average."}, "notes": ["Charges from +1 to −1 were calculated, in a supercell of 64 atoms whose images lie 11.3 Å apart. There, at one mean-value k-point, away from Γ, VASP relaxed five defect structures with PBEsol, and then, with r²SCAN, the best at each charge that the defect held. A relaxation stops, often at its first step in the second functional, once it is predicted to gain under 4 meV more in the first or 8 meV in the second, and that gain is counted. One that runs out of steps may have up to 50 meV left. The size correction (after Kumagai and Oba) uses a static permittivity of 17 to 37 by axis.", "A shallow level's depth isn't the hybrid's own, since the model takes its mass and permittivity from the study in r²SCAN.", "The remaining notes are on the crystal's structure and ground state.", "Nd is calculated as trivalent, with its 4f electrons held in the core, so their moment and levels are left out. Its PAW file is pslibrary's, regenerated with an added f projector that was set by agreement with VASP.", "The gap in r²SCAN is typically 20 to 30% too narrow, by our tests.", "With spin–orbit coupling a gap in r²SCAN is usually too narrow, so it needn't be nearer the real one than the gap without.", "The ground state's values with spin–orbit coupling are our DFT code's without it, plus the changes that VASP finds in r²SCAN, since our DFT code can't add it with our PAW files that hold 4f electrons in the core."], "caution": "Some of these results are doubtful; see the notes after them.", "values": {"host_band_gap_eV": 2.04, "stable_charges": [1, 0], "transition_levels": [{"charges": "+1/0", "above_valence_band_eV": 2.04, "below_conduction_band_eV": 0.0, "kind": "shallow donor"}]}, "structure": {"cell": {"a": 3.978, "c": 9.744}, "sites": [["Nd", "1a", 0, 0, 0], ["Bi", "2h", 0.5, 0.5, 0.2587], ["O", "4i", 0, 0.5, 0.1499], ["I", "1b", 0, 0, 0.5]], "relaxed_in": "r²SCAN", "starting_structure": "a measured one from the Crystallography Open Database"}, "ground_state": {"method": "r²SCAN", "program": "our DFT code", "energy_above_hull_meV_per_atom": 0, "magnetic_order_without_4f_moments": "none"}, "notes_on_the_results": {"notes": ["VASP then ran HSE06 on two of the defect's structures and on the perfect cell, with the atoms held. Those are the states that were stable in r²SCAN or might become so, and the hybrid hasn't tested any other charge. The valence-band top is the perfect cell's highest level, moved by r²SCAN's step from its k-point to the true top, and the gap of 2.0 eV is HSE06's by our DFT code. These values leave out spin–orbit coupling, which narrows the ground state's gap by 0.34 eV. The 4f electrons of Nd are held in the core, so any band edge, level or trapping that they would bring is left out.", "As the Fermi level rises through the gap, the defect's charge goes from +1 to 0. (+1/0) is shallow: no deeper state of its electron was found, and a hydrogen-like model with a calculated band mass of 0.24 free-electron masses binds it by under 0.01 eV. No negative state was found to be stable in the gap.", "Counting from the valence-band top, the study from r²SCAN's energies, in the same gap, has (+1/0) shallow, under 0.01 eV from the conduction-band bottom by a hydrogen-like model.", "At a charge of +1, its 8 nearest Bi (at first 3.67 Å away) move about 0.05 Å outwards, its 8 nearest O (at first 3.95 Å away) move by under 0.05 Å on average, and its 4 nearest I (at first 3.98 Å away) move about 0.2 Å inwards.", "In HSE06 some of the charge is in a band at a charge of 0, so that state is left out.", "These further numbers aren't settled. A state at a charge of 0 isn't counted, since some of the charge is in a band. If it is counted, then by HSE06's own states, at +1 and 0, (+1/0) lies 0.34 eV inside the conduction band. The energy of so spread an electron depends on the cell. At its one k-point, the perfect crystal's lowest empty level lies 0.69 eV above the conduction-band bottom, and the electron gains up to 0.11 eV by exchange with itself.", "The remaining notes are on the crystal's structure and ground state.", "The ground state's band edges weren't searched for again with spin–orbit coupling, so its gap with that may be too wide."]}, "run_times": {"this_property": ["Our DFT code, r²SCAN single point, 2 runs (8 atoms): 6 s (64 k-points) and 10 s (256 k-points) on 4 vCPUs (Intel Xeon).", "Our DFT code, HSE06 single point with band energies (8 atoms, 64 k-points, bands at 1 k-point): 30 s on 16 vCPUs (Intel Xeon).", "Our DFT code, r²SCAN single point with band energies (8 atoms, 150 k-points, bands at 4 k-points): 7 s on 4 vCPUs (Intel Xeon).", "Our DFT code, r²SCAN DFPT Γ-point phonons, permittivity and Born charges with their ground state (8 atoms, 100 k-points, 400-point k-mesh for the field's response in a reduced basis, 864-point k-mesh for the sum of the electric susceptibility): 2.0 min on 16 vCPUs (AMD EPYC).", "pydefect, finite-size charge corrections, 5 runs: 3 to 4 s each on 4 vCPUs (AMD EPYC), summing to 16 s.", "Its runs, timed or not, include those on the perfect crystal, and the semilocal search for the defect's structures."]}}